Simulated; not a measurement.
{"formula": "NaNdFeWO6", "space_group": "P2_1", "property": "a calculation that gave no result", "of": {"calculation": "the dielectric response"}, "method": {"name": "the dielectric response, for the crystal as relaxed in r²SCAN+U (U = 2.5 eV on Fe and 3 eV on W)", "program": "our DFT code"}, "notes": ["Perturbation theory here doesn't take r²SCAN+U with spin. So this calculation moves atoms for the vibrations and the Born charges, and takes the electronic permittivity from HSE06, or failing that from PBEsol. It also repeats the whole in PBEsol, for comparison.", "The remaining notes are on the crystal's structure and ground state.", "Nd is calculated as trivalent, with its 4f electrons held in the core, so their moment and levels are left out. Its PAW file is pslibrary's, regenerated with an added f projector that was set by agreement with VASP.", "The ground state's band edges weren't searched for again with spin–orbit coupling, so its gap with that may be too wide. VASP's runs for spin–orbit coupling didn't start from the ground state's filling of the orbitals, and with a U they may have ended in others.", "In our tests on oxides, the gap in r²SCAN with a U missed measured ones by 0.5 eV on average, and was about as often too wide as too narrow.", "With spin–orbit coupling a gap in r²SCAN+U is usually too narrow, so it needn't be nearer the real one than the gap without.", "The ground state's values with spin–orbit coupling are our DFT code's without it, plus the changes that VASP finds in r²SCAN+U, since our DFT code can't add it with our PAW files that hold 4f electrons in the core.", "r²SCAN+U can choose the wrong magnetic order, or give one to a crystal that really has none."], "caution": "The crystal's structure or ground state is in some doubt; see the notes after the results.", "structure": {"cell": {"a": 5.519, "b": 5.634, "c": 7.791, "beta": 89.96}, "sites": [["Na", "2a", 0.2443, 0, 0.5005], ["Nd", "2a", 0.2613, 0.0851, 0.0003], ["Fe", "2a", 0.2495, 0.5385, 0.254], ["W", "2a", 0.2453, 0.5333, 0.7325], ["O", "2a", 0.0355, 0.215, 0.2804], ["O", "2a", 0.0741, 0.2455, 0.7169], ["O", "2a", 0.1616, 0.5104, 0.9974], ["O", "2a", 0.3342, 0.56, 0.5079], ["O", "2a", 0.4448, 0.8009, 0.8063], ["O", "2a", 0.4781, 0.8355, 0.1939]], "relaxed_in": "r²SCAN+U (U = 2.5 eV on Fe and 3 eV on W)", "starting_structure": "a calculated one from the Materials Project"}, "ground_state": {"method": "r²SCAN+U", "program": "our DFT code", "energy_above_hull_meV_per_atom": 0, "magnetic_order_without_4f_moments": "antiferromagnetic"}, "notes_on_the_results": {"notes": ["It was stopped before it finished.", "The remaining notes are on the crystal's structure and ground state.", "The lowest calculated mixture of competing phases rests on the fitted energy of Fe, with which that metal's compounds are usually off by 0.1 eV for each of its atoms, and seldom by over 0.3. Alloys and other metal-rich compounds of Fe are left out in r²SCAN+U, and one of them might lower the mixture."]}, "run_times": {"this_calculation": ["Our DFT code, r²SCAN+U finite-difference Γ-point phonons with their ground state, unfinished (40 atoms, 32 k-points, spin-polarised): 5.0 h on 16 vCPUs (AMD EPYC)."]}}